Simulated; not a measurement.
{"film": "amorphous In–Zn oxide (In:Zn = 1:1)", "defect": "one added H", "method": "Plane-wave PAW DFT in VASP 6.6.1, with the potentials In_d, Ga_d_GW, Zn, O and H, at 450 eV, in a periodic amorphous cell of about 72 metal atoms, made self-consistent at the one k-point (¼, ¼, ¼). Each run begins with a rough one in PBEsol, which in a charged cell gives a BRMIX warning, as it starts from neutral atoms. Every run is a single point at a structure that r²SCAN relaxed in our DFT code, in a cell that a learned potential had quenched. A defect's structure is a minimum from a search about one site. It needn't be the lowest there, nor its charge the stable one. The cell has one defect for about 100 O, and a uniform background cancels any charge. Its O are matched to the perfect film's by the least movement, which also names any vacant site, and a distance from the defect is from the nearest of that site and its H. r²SCAN and LAK are meta-GGAs, and HSE06 is a screened hybrid. A shift is a core electron's binding energy, as XPS sees it, less its element's mean in the perfect cell. An initial-state shift has no hole, and is that of the depth of r²SCAN's 1s level, for the metals too. A shift with the hole comes from the cost in total energy of taking an electron from one atom's O 1s, In 3d, Ga 2p or Zn 2p shell and out of the cell, while the valence electrons relax, without spin, and the atoms and the other core electrons are held. That cost less the 1s level's depth is set against its mean over eight O, or two atoms of that metal, drawn at random from the perfect cell, and the difference is added to the initial-state shift. A defect's cell is aligned with the perfect one on the levels of the half of the atoms that lie furthest from the defect. The atoms described are any hydroxyl's O, the nearest metal to any H on metal and, where electrons are trapped, the nearby metal or pair of metals whose spheres gain most s electrons in r²SCAN. Beside an H, those must also match the metals that hold the electrons in our DFT code. If that leaves no O or no metal, the most changed one is added, which is that within 4 Å whose 1s level the defect moves most, up or down. In, Ga and Zn count as bonded to O within 2.65, 2.35 and 2.5 Å, and to H within 2.45, 2.2 and 2.25, and H to O within 1.3.", "film's_making": "The film is modelled by 7 cubic, periodic and stoichiometric cells of 162 atoms, with no surface and no hydrogen of their own. A learned potential cooled each from a melt, at 10 K/ps from 1,900 to 700 K, at no pressure. 5 more of this film's cells were dropped for beginning to crystallise. r²SCAN relaxed the cells to zero pressure, though a cube keeps a shear stress of about 1 GPa, and aged them: it put a vacancy (neutral, and +2) or a proton at each O, or a hydride beside each metal atom, relaxed, undid that and relaxed again, and kept any form that was over 0.04 eV lower with no O–O or metal–metal bond. A wider search can still find lower ones. A sputtered or ALD film isn't made so, and its structure may differ.", "known_errors": "An initial-state shift can have the wrong sign beside a defect: in our first 450 or so defects, r²SCAN's hole added 0.4 to 1.0 eV at a hydroxyl, and took 0.3 to 1.0 eV from a metal with trapped electrons, 0.2 ± 0.1 from a hydride's metal and 0.1 ± 0.2 from an O beside a vacancy. Beside a charged defect that was alone, with no free carriers, the shifts would be roughly 0.2 eV higher for each positive charge and lower for each negative one, which can be 100% of them, and that isn't added. The few drawn atoms leave the zero of the shifts with a hole unsure by about 0.04 eV, or 8% of a shift of 0.5 eV. In five defects' cells, a cutoff of 600 eV or four k-points moved r²SCAN's shifts by at most 0.01 eV, or 2% of their mean size. Between gases, such shifts were within about 5% of those of PySCF with all electrons, though each metal had only two or three gases. No larger cell was tried, and no second code has repeated a film.", "lab_check": "Against hydroxyls' measured O 1s shifts in eight crystalline hydroxides and oxyhydroxides, r²SCAN's were 14% (0.16 eV) off on average, mostly too small, which passes our bar of 25%. LAK's and HSE06's were 12% off. In amorphous InGaZnO₄, ZnGa₂O₄ and ZnAl₂O₄, seven separations of O 1s from a metal's line, less the same in that metal's own oxide, were 92% (0.23 eV) off in r²SCAN, which misses that bar, though the sources themselves scatter by 0.1 to 0.3 eV. The shifts of metal–metal bonds in GaSe and InSe had the right sign and were 33% too small, but are too few for a test. No shift at a vacancy or a hydride was checked.", "series": "XPS shifts: added H atoms in amorphous In–Zn oxide (In:Zn = 1:1)", "cell": {"name": "cell 2, site 75", "atoms_with_no_defect": "In36 Zn36 O90", "side_Å": 12.77, "film's_density_g/cm³": 6.32}, "charge": "−1", "hydrogen_is": "H on metal", "atoms_within_4_Å_of_the_defect_or_described_below,_by_their_numbers_in_this_cell,_xyz_in_Å": "H 162: 0.00 0.00 0.00; In 17: 0.28 1.53 -0.80; In 2: 1.09 -1.02 1.17; O 115: -1.76 -1.15 0.95; In 35: -1.08 -2.17 -1.17; O 84: 0.79 -2.58 -0.27; In 28: -2.72 0.40 -0.18; O 83: 0.60 0.44 2.67; O 114: -1.65 1.59 -1.62; O 96: -0.11 -0.92 -2.68; O 91: 2.81 -0.43 0.05; O 113: 0.45 2.97 0.66; O 131: 1.65 1.36 -2.31; O 161: -2.41 1.60 1.69; In 13: -1.73 -0.05 2.90; O 104: -2.79 -1.00 -1.79; Zn 55: 3.35 0.75 -1.62; In 8: 2.83 -2.27 -1.17; O 142: 1.36 -2.21 2.85; In 12: -1.80 0.12 -3.44; In 20: 1.59 2.44 2.60", "about_this_form": ["This form came from a search for H on metal, which usually isn't the lowest at this charge: in r²SCAN a hydroxyl beside a metal–metal bond is often lower."], "atoms": [{"line": "O 1s of atom 115", "is": "the most changed O within 4 Å", "neighbours_(and_how_many_O_each_metal_has)": "In at 2.15 Å (5 O), In at 2.25 Å (6 O), In at 2.30 Å (5 O), In at 2.44 Å (6 O)", "from_the_defect_Å": 2.31, "in_the_perfect_film": "In at 2.15 Å (5 O), In at 2.17 Å (5 O), In at 2.20 Å (5 O), In at 2.27 Å (6 O)", "moved_from_there_Å": 1.43, "initial-state_shift_in_r²SCAN_eV": -0.04, "of_which_the_change_from_the_perfect_film_eV": -0.45, "shift_with_the_hole_eV": {"r²SCAN": -0.19, "LAK": -0.18, "HSE06": -0.18}}, {"line": "In 3d of atom 17", "is": "the nearest metal to an H on metal", "neighbours": "O at 2.04, 2.06 and 2.10 Å; H at 1.75 Å; nearest metal Zn at 2.97 Å", "from_the_defect_Å": 1.75, "in_the_perfect_film": "O at 2.05, 2.11, 2.14, 2.15 and 2.57 Å; nearest metal In at 3.11 Å", "moved_from_there_Å": 0.36, "initial-state_shift_in_r²SCAN_eV": 0.59, "of_which_the_change_from_the_perfect_film_eV": 0.21, "shift_with_the_hole_eV": {"r²SCAN": 0.41, "LAK": 0.43, "HSE06": 0.44}}], "other_atoms_within_4_Å": {"columns": "the atom (and its neighbours), its distance from the defect in Å, its initial-state shift in r²SCAN, and the change in that from the perfect film, in eV", "rows": ["In 2 (4 O and 1 H, was 5 O) 1.90 0.39 0.30", "In 35 (6 O) 2.69 -0.22 0.27", "O 84 (In3Zn) 2.71 0.14 0.13", "In 28 (5 O) 2.76 0.28 -0.21", "O 83 (In4) 2.77 0.13 0.20", "O 114 (In3Zn) 2.80 0.46 0.17", "O 96 (In3, was In4) 2.84 -0.62 -0.18", "O 91 (In3Zn) 2.85 0.08 -0.04", "O 113 (In3Zn) 3.07 0.10 0.26", "O 131 (In2Zn2) 3.15 0.36 0.20", "O 161 (In4) 3.35 0.53 -0.11", "In 13 (6 O, was 5 O) 3.38 0.15 -0.47", "O 104 (In3Zn) 3.46 -0.01 0.02", "Zn 55 (4 O) 3.80 0.33 -0.01", "In 8 (6 O) 3.81 -0.24 0.02", "O 142 (In4) 3.85 0.13 0.16", "In 12 (6 O) 3.89 -0.23 0.01", "In 20 (6 O) 3.90 0.20 0.09"]}, "initial-state_shifts_in_r²SCAN_of_the_cell's_90_O": {"mean_change_from_the_perfect_film_of_the_11_within_4_Å_eV": 0.03, "greatest_eV": {"here": 0.53, "at_the_same_sites_in_the_perfect_film": 0.64}, "number_over_+0.8_eV": {"here": 0, "at_the_same_sites_in_the_perfect_film": 0}}, "rough_addition_to_the_shifts_beside_the_defect_if_it_were_alone,_with_no_background_or_free_carriers,_as_a_point_charge_in_the_film's_calculated_static_permittivity_eV": -0.18, "mean_seconds_for_one_hole_on_16_vCPUs,_with_the_last_two_starting_from_r²SCAN's_orbitals": {"the start in PBEsol": 206, "r²SCAN": 342, "LAK": 444, "HSE06": 1880}, "run_times": ["r²SCAN ground state, with core levels and field gradients, in VASP, 2 runs (162 to 163 atoms): 572 to 1,083 s each on 16 vCPUs (AMD EPYC, Intel Xeon).", "single points with a core hole in r²SCAN, then LAK, then HSE06, in VASP, 2 runs (163 atoms): 1,905 to 3,841 s each on 16 vCPUs (AMD EPYC, Intel Xeon).", "LAK ground state, with core levels and field gradients, in VASP (163 atoms): 654 s on 16 vCPUs (Intel Xeon).", "HSE06 ground state, with core levels and field gradients, in VASP (163 atoms): 2,787 s on 16 vCPUs (AMD EPYC)."]}